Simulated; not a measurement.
{"formula": "ZnSnAs2", "space_group": "R3m", "property": "optical response and colour of a metal", "method": {"name": "r²SCAN+rVV10", "program": "dft", "known_error": "In our tests on 21 metals, its reflectance near 633 nm missed the measured one by 4 percentage points in the median, but by 19 to 28 in copper, TiN and AuAl₂, and in an earlier test by 38 in VN."}, "notes": ["The spectrum is that of independent particles, without local fields or spin–orbit coupling. The free electrons' damping isn't calculated, but taken as 0.1 eV. The transitions between bands are smeared by 0.1 eV, and their lifetimes, which would smooth peaks and dips, are left out.", "A reflectance is a flat surface's at normal incidence, and the colour is that of its mirror reflection in daylight. They and ε are means over polarisations. The film is free-standing and has that mean ε, and the sunlight is AM1.5G. The sphere is far smaller than the wavelength, and a value for a range is a mean over photon energy."], "caution": "Some of these results are doubtful; see the notes after them.", "structure": {"cell": {"a": 4.136, "c": 20.218}, "sites": [["Zn", "3a", 0, 0, 0], ["Sn", "3a", 0, 0, 0.4817], ["As", "3a", 0, 0, 0.355], ["As", "3a", 0, 0, 0.873]], "relaxed_in": "r²SCAN+rVV10", "starting_structure": "a calculated one from the Alexandria database"}, "values": {"unscreened_plasma_energy_of_free_electrons_eV": null, "polarisation_of_plasmon_and_onset": "none, as they are those of the mean ε", "lowest_plasmon_eV": null, "interband_onset_eV": null, "reflectance_percent": {"450 nm": 36, "550 nm": 37, "633 nm": 37, "650 nm": 37}, "permittivity_at_633_nm": {"ε1": 12, "ε2": 8.1}, "interband_ε2": {"0.5 eV": 2.6, "0.75 eV": 2.5, "1 eV": 3.4, "1.25 eV": 5.9, "1.5 eV": 7.7, "2 eV": 8.0, "3 eV": 9.3, "5 eV": 13}, "colour_CIELAB": {"L*": 67, "a*": 1, "b*": 0, "C*": 1}, "sunlight_absorbed_by_an_opaque_piece_percent": 62, "daylight_through_a_10_nm_film_percent": 41, "width_of_hyperbolic_range_eV": 0.0, "absorption_of_a_small_sphere_in_water_um2_per_um3": {"400 to 700 nm": 6.6, "700 to 1350 nm": 2.4}, "mean_interband_ε2_from_800_to_2500_nm": 4.3}, "ground_state": {"method": "r²SCAN+rVV10", "program": "dft", "energy_above_hull_meV_per_atom": 41, "magnetic_order": "none"}, "notes_on_the_results": {"notes": ["In this method it is a semimetal, whose few free carriers depend on how the Fermi level is smeared. Their plasma energy comes out about 0.4 eV (0.5 across c and 0.4 along c), which is too rough to count as a value, and the plasmon gets none either.", "Up to 8 eV, the mean ε₂ of the transitions between bands has a local peak of 20 at 4.2 eV. It is already over 1 at 0.3 eV, the lowest energy that is looked at, so no onset is given.", "At 633 nm, depending on the polarisation, it reflects 34% across c and 42% along c, a contrast of 8 points.", "The absorption of a small sphere of it in water has no strong, clear peak between 0.5 and 5 eV, but rises to 41 μm² per μm³ by 5 eV. The sphere's plasmon needs ε₁ near −3.5 and a small ε₂.", "From 4.21 eV to 4.68 eV, ε₁ is negative for one polarisation and positive for another. But to count as hyperbolic it has to be larger in size than ε₂ in both, and no such range is 0.05 eV wide. Within that stretch it comes nearest at 4.27 eV, where ε is 2.2 + 19i across c and −2.3 + 22i along c.", "The remaining notes are on the crystal's structure and ground state.", "The crystal lies 41 meV per atom above another structure of this formula, a measured one (COD 2310651) in space group I-42d.", "The ground state's bands, in r²SCAN+rVV10, touch or overlap only slightly, and that functional can close a real gap."]}, "run_times": {"this_property": ["r²SCAN+rVV10 single point with independent-particle optics (4 atoms, 784 k-points, 29 empty bands): 8.2 min on 4 vCPUs (AMD EPYC)."]}}